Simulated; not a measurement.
{"material": "amorphous SiO₂/largely crystalline HfO₂ with an oxide layer of 50% Ce and 50% Gd, at 10.9×10¹⁴ cations/cm²", "family": "thinner and thicker dipole layers between amorphous silica and largely crystalline hafnia", "design": {"dopant": "Ce", "codopant": "Gd", "share": 50, "cations": 12}, "added_cations_1e14_per_cm2": {"Ce": 5.44, "Gd": 5.44}, "method": "Learned potentials made this structure. NEP89 quenched the two films, and PET-MAD relaxed them, and then, with every mass set to 25 u, melted the middle of the stack at 5000 K, held it at 3200 K for 4.5 ps, cooled it to 1400 K in 9 ps and then to 100 K, and relaxed it. r²SCAN in VASP at 420 eV (PAW, Γ point, dipole correction) then relaxed it for up to 12 steps, towards 0.12 eV/Å. Atoms tagged 0 stayed where the potentials put them, and those tagged 2 moved as one body. A threshold shift is the vacuum step of a blank, which is the same stack with a layer of HfO₂, less this stack's. The learned potential is poor for open 4f shells, so it melted Y in place of Gd, and only the DFT relaxation tells the two apart. There Gd is trivalent, with its 4f electrons held in the core, so their levels are left out of the gap. Our DFT code has no PAW file of Eu, Gd or Yb with 4f in the core, so VASP calculated these cells. The undoped ones are our DFT code's. The blank's layer has as many cations as this one. What HSE06 adds to the blank is taken from a blank with eight. No cell was tested for whether bonds still join the silica to the hafnia.", "check_against_measurements": "At this dose the method failed its check. With La, Al and Y, mean shifts from the blank were 0.37 V off, where predicting no shift gives 0.29, though the three came out in the measured order. From the stack with no layer, which wasn't the check's zero, they were 0.20 V off. The measured values were interpolated or scaled from other doses, and the other elements and quantities are unchecked at this one. No measured shift was compared for Ce. Measured with Gd alone, in other stacks: about −0.35 V from a cap of unknown dose, though +0.11 V without the gate's silicon overlayer (Caraveo-Frescas et al., Applied Physics Letters, 2012).", "limits": "There is no silicon channel, gate metal or fixed charge, and the layer was put at the interface by hand. The potentials have no explicit long-range electrostatics. PET-MAD's energies favour large dipoles more than r²SCAN's do, so it probably exaggerates differences between layers. The slab's free faces can set its gap. The melt's height is fixed by an assumed volume for each oxide, which the added thickness mostly repeats.", "note": "This is one small glass. Its step scatters from glass to glass by 0.6 to 1.2 V, depending on the layer, so only the mean of many is a prediction. A state's shares are of its weight inside VASP's PAW spheres, and another division would give other shares.", "zero_of_the_shifts": "The blank only adds HfO₂ to HfO₂, which should shift nothing, yet its vacuum step lies 0.41 ± 0.05 V from that of the stack with no layer, for an unknown cause. So the zero of these shifts is unsure by about that much, and those from the blank were mostly more negative than the measured ones.", "threshold_shift_of_all_cells_V": {"mean": -0.702, "standard_error": 0.07, "cells": 125, "mean_from_the_stack_with_no_layer": -0.285}, "r2SCAN": {"vacuum_step_hafnia_less_silica_eV": -0.099, "slab_gap_eV": 0.997, "highest_filled_state_shares": {"O": 0.95, "Si": 0.0, "Hf": 0.05, "Ce": 0.0, "Gd": 0.0}, "lowest_empty_state_shares": {"O": 0.01, "Si": 0.0, "Hf": 0.0, "Ce": 0.99, "Gd": 0.0}, "threshold_shift_V": -1.761, "largest_force_left_eV_per_angstrom": 0.283, "dopants": {"Ce": {"effective_coordination_number": 4.88, "oxygen_bond_angstrom": 2.23, "share_of_its_oxygens_on_Si": 0.23, "share_of_its_oxygens_on_Hf": 0.5}, "Gd": {"effective_coordination_number": 5.28, "oxygen_bond_angstrom": 2.271, "share_of_its_oxygens_on_Si": 0.33, "share_of_its_oxygens_on_Hf": 0.48}}, "Si_O_Si_bridges": 42, "oxygens_on_one_Si": 13, "O_O_bonds": 0}, "structure_from_the_learned_potentials": {"cell_angstrom": [10.5, 10.5, 31.0], "elements": "O Si O O O O Si O O O Si O O Si O O Si Si Si O O Si O O O Si Si O Si O O O Si O O Si Si O O Si O Si O Si O O O O Si Si O O Si O O Si O O Si O O O O O O O Si O O O Si O O O Hf O O O O O Hf O O Hf O O Hf O O O Hf O O O Hf O O O Hf O Hf O O O O O O O O O O O Hf O O Hf Hf Hf O O Hf O O Hf Hf Hf Hf Hf Hf Hf O O O Hf Hf Hf O O O O O O Hf O O O Ce O O Gd O O O Ce Gd O Ce O O O O O O O Ce O O O Gd O Gd O O Ce Gd Ce Gd", "tags": "010010001011001101110100101100110100100110001000000100100001011101101111112212221112112212212112212111222112122222112122222121222111111121111212111111111111111111111111111111111", "positions_angstrom": [[7.891, 5.193, 6.509], [9.254, 1.772, 10.951], [6.822, 0.282, 8.239], [1.609, 0.13, 8.189], [2.113, 1.337, 10.401], [0.536, 1.276, 6.068], [8.693, 3.921, 7.173], [8.406, 7.182, 8.21], [2.577, 6.953, 19.667], [0.491, 7.145, 8.102], [8.878, 4.814, 10.219], [7.884, 1.918, 10.01], [2.058, 3.404, 5.559], [9.74, 7.282, 9.149], [9.85, 6.1, 10.233], [6.853, 9.925, 14.587], [4.563, 2.6, 8.447], [9.51, 7.457, 13.603], [3.502, 5.066, 11.724], [2.702, 3.669, 12.031], [5.439, 8.671, 7.942], [8.575, 9.141, 10.943], [3.94, 5.146, 5.42], [1.858, 6.798, 5.829], [2.982, 5.561, 10.281], [4.308, 0.776, 6.119], [6.003, 5.927, 11.057], [3.418, 6.264, 12.887], [6.03, 9.64, 9.092], [7.02, 7.79, 6.036], [6.469, 3.436, 17.158], [3.789, 1.264, 12.251], [7.302, 1.797, 8.505], [9.776, 8.683, 9.935], [4.41, 7.724, 5.674], [0.564, 7.515, 6.506], [4.694, 7.384, 13.286], [9.622, 7.086, 5.878], [4.414, 2.258, 5.37], [3.177, 2.315, 11.215], [8.212, 8.92, 17.346], [1.221, 1.483, 8.991], [6.127, 2.892, 8.545], [3.434, 6.524, 6.156], [5.094, 4.711, 11.675], [3.928, 3.719, 7.493], [5.436, 10.142, 5.761], [4.317, 1.161, 7.71], [8.194, 6.815, 6.63], [3.628, 3.622, 5.904], [8.135, 2.38, 7.221], [5.878, 7.094, 12.18], [0.884, 2.815, 6.488], [3.536, 6.479, 7.766], [10.283, 1.53, 9.671], [1.424, 10.497, 6.567], [8.848, 4.271, 8.734], [2.868, 0.084, 5.831], [5.616, 8.594, 6.325], [9.385, 3.595, 11.125], [0.703, 9.109, 6.249], [8.827, 8.341, 12.364], [0.494, 7.952, 14.128], [4.968, 10.258, 10.106], [10.112, 3.799, 6.4], [4.043, 2.793, 9.952], [3.728, 6.699, 9.345], [1.507, 2.741, 8.004], [5.336, 6.443, 9.68], [7.181, 8.944, 10.122], [6.454, 1.961, 16.431], [3.15, 8.076, 9.884], [4.876, 8.996, 19.706], [10.134, 5.914, 22.01], [9.928, 0.688, 24.1], [8.18, 10.072, 23.814], [6.309, 1.236, 21.812], [6.428, 9.75, 25.625], [8.179, 7.349, 23.621], [8.176, 2.099, 23.614], [9.05, 7.084, 17.999], [5.339, 7.075, 14.755], [8.565, 5.008, 18.696], [4.677, 8.603, 25.203], [3.006, 0.785, 22.026], [0.17, 3.178, 20.32], [1.177, 8.605, 25.206], [1.177, 4.826, 23.816], [5.332, 8.546, 17.252], [4.677, 10.073, 23.811], [8.177, 3.35, 25.2], [2.834, 3.332, 20.795], [8.178, 4.824, 23.814], [3.136, 4.746, 15.345], [1.542, 6.394, 18.059], [2.929, 2.058, 25.57], [2.932, 7.309, 25.578], [9.839, 0.875, 22.046], [6.428, 5.938, 24.105], [10.346, 2.334, 17.599], [8.231, 8.65, 21.323], [2.557, 8.719, 21.622], [4.675, 4.825, 23.815], [6.424, 7.31, 25.573], [6.427, 2.058, 25.568], [2.841, 5.946, 21.969], [8.05, 1.742, 16.05], [4.674, 7.35, 23.618], [7.334, 1.821, 13.279], [4.675, 2.099, 23.614], [9.924, 2.056, 25.573], [1.177, 10.074, 23.813], [2.927, 0.688, 24.099], [1.174, 7.352, 23.624], [7.419, 4.533, 14.928], [4.497, 10.309, 18.182], [8.179, 8.602, 25.204], [9.606, 4.718, 20.488], [2.926, 9.751, 25.626], [1.174, 2.101, 23.616], [4.676, 3.35, 25.2], [9.929, 9.749, 25.629], [9.925, 7.307, 25.582], [1.237, 7.125, 21.36], [9.927, 5.94, 24.108], [8.156, 1.705, 21.251], [1.176, 3.352, 25.202], [6.429, 0.687, 24.098], [2.926, 5.94, 24.107], [5.87, 7.328, 18.813], [0.704, 0.445, 19.25], [2.248, 7.119, 16.299], [7.998, 3.767, 21.158], [4.579, 8.251, 21.625], [4.386, 2.088, 21.321], [3.637, 5.102, 20.22], [6.427, 4.498, 25.628], [7.793, 7.468, 19.717], [10.312, 8.624, 21.448], [8.01, 2.054, 19.207], [5.326, 2.089, 15.287], [9.927, 4.497, 25.63], [6.912, 8.347, 15.873], [2.925, 4.498, 25.63], [8.828, 0.148, 11.422], [0.038, 6.443, 19.55], [1.133, 10.45, 21.268], [5.043, 5.525, 18.39], [9.843, 1.878, 12.57], [1.689, 2.533, 18.984], [6.072, 0.762, 17.447], [7.49, 5.328, 10.91], [3.987, 1.31, 19.451], [9.235, 0.568, 18.07], [6.728, 3.917, 19.273], [9.779, 5.905, 13.203], [1.358, 9.136, 16.031], [6.411, 8.845, 22.032], [5.227, 3.864, 20.754], [0.283, 8.247, 17.706], [10.37, 5.734, 16.876], [2.373, 4.61, 18.499], [8.326, 10.26, 20.261], [10.226, 10.488, 15.636], [1.408, 5.494, 14.799], [8.462, 7.619, 14.818], [5.199, 6.613, 20.711], [7.111, 6.596, 17.125], [9.046, 3.854, 16.726], [10.247, 3.817, 14.833], [5.411, 5.095, 16.014], [4.143, 8.902, 13.066], [2.903, 10.266, 17.025], [8.646, 3.939, 13.407], [5.461, 0.808, 13.619], [8.842, 0.486, 14.016], [3.272, 9.716, 11.136]]}, "structure_after_r2SCAN": {"cell_angstrom": [10.5, 10.5, 31.0], "elements": "O Si O O O O Si O O O Si O O Si O O Si Si Si O O Si O O O Si Si O Si O O O Si O O Si Si O O Si O Si O Si O O O O Si Si O O Si O O Si O O Si O O O O O O O Si O O O Si O O O Hf O O O O O Hf O O Hf O O Hf O O O Hf O O O Hf O O O Hf O Hf O O O O O O O O O O O Hf O O Hf Hf Hf O O Hf O O Hf Hf Hf Hf Hf Hf Hf O O O Hf Hf Hf O O O O O O Hf O O O Ce O O Gd O O O Ce Gd O Ce O O O O O O O Ce O O O Gd O Gd O O Ce Gd Ce Gd", "tags": "010010001011001101110100101100110100100110001000000100100001011101101111112212221112112212212112212111222112122222112122222121222111111121111212111111111111111111111111111111111", "positions_angstrom": [[7.891, 5.193, 6.509], [9.241, 1.722, 10.926], [6.822, 0.282, 8.239], [1.609, 0.13, 8.189], [2.051, 1.37, 10.391], [0.536, 1.276, 6.068], [8.693, 3.921, 7.173], [8.406, 7.182, 8.21], [2.109, 6.713, 19.529], [0.491, 7.145, 8.102], [8.908, 4.785, 10.227], [7.86, 1.924, 10.021], [2.058, 3.404, 5.559], [9.74, 7.282, 9.149], [9.828, 6.107, 10.242], [6.69, 9.711, 14.514], [4.563, 2.6, 8.447], [9.249, 7.283, 13.528], [3.446, 5.023, 11.673], [2.614, 3.658, 11.987], [5.439, 8.671, 7.942], [8.535, 9.092, 10.908], [3.94, 5.146, 5.42], [1.858, 6.798, 5.829], [2.979, 5.447, 10.189], [4.308, 0.776, 6.119], [5.989, 5.832, 11.038], [3.332, 6.266, 12.744], [6.03, 9.64, 9.092], [7.02, 7.79, 6.036], [6.083, 3.254, 16.973], [3.636, 1.223, 12.224], [7.302, 1.797, 8.505], [9.776, 8.681, 9.926], [4.41, 7.724, 5.674], [0.564, 7.515, 6.506], [4.58, 7.339, 13.155], [9.622, 7.086, 5.878], [4.414, 2.258, 5.37], [3.121, 2.316, 11.204], [7.91, 8.697, 17.24], [1.221, 1.483, 8.991], [6.127, 2.892, 8.545], [3.434, 6.524, 6.156], [5.046, 4.645, 11.673], [3.928, 3.719, 7.493], [5.436, 10.142, 5.761], [4.317, 1.161, 7.71], [8.194, 6.815, 6.63], [3.628, 3.622, 5.904], [8.135, 2.38, 7.221], [5.837, 7.028, 12.124], [0.884, 2.815, 6.488], [3.536, 6.479, 7.766], [10.252, 1.47, 9.627], [1.424, 10.497, 6.567], [8.848, 4.271, 8.734], [2.868, 0.084, 5.831], [5.616, 8.594, 6.325], [9.456, 3.555, 11.081], [0.703, 9.109, 6.249], [8.683, 8.244, 12.295], [0.214, 7.77, 14.094], [4.95, 10.241, 10.106], [10.112, 3.799, 6.4], [4.028, 2.745, 9.95], [3.764, 6.603, 9.328], [1.507, 2.741, 8.004], [5.365, 6.303, 9.628], [7.154, 8.9, 10.083], [6.04, 1.752, 16.313], [3.217, 7.971, 9.9], [4.249, 8.644, 19.487], [9.491, 5.648, 21.814], [9.238, 0.425, 23.873], [7.491, 9.809, 23.586], [5.645, 0.949, 21.636], [5.739, 9.487, 25.398], [7.49, 7.085, 23.394], [7.486, 1.835, 23.387], [8.61, 6.831, 17.963], [5.098, 6.978, 14.652], [8.116, 4.768, 18.598], [3.988, 8.339, 24.975], [2.328, 0.536, 21.797], [-0.344, 2.79, 20.145], [0.487, 8.341, 24.979], [0.487, 4.562, 23.589], [5.044, 8.389, 17.112], [3.988, 9.81, 23.584], [7.487, 3.086, 24.973], [2.252, 3.092, 20.657], [7.488, 4.56, 23.586], [2.771, 4.53, 15.057], [1.09, 6.12, 17.962], [2.239, 1.794, 25.342], [2.242, 7.045, 25.351], [9.163, 0.585, 21.841], [5.738, 5.674, 23.878], [9.86, 2.125, 17.426], [7.551, 8.403, 21.223], [1.889, 8.465, 21.431], [3.986, 4.562, 23.587], [5.735, 7.046, 25.346], [5.737, 1.794, 25.34], [2.25, 5.731, 21.767], [7.63, 1.497, 15.938], [3.984, 7.086, 23.391], [7.122, 1.65, 13.172], [3.986, 1.836, 23.386], [9.234, 1.793, 25.345], [0.487, 9.811, 23.586], [2.237, 0.425, 23.872], [0.484, 7.088, 23.396], [7.042, 4.337, 14.718], [4.081, 10.063, 18.055], [7.489, 8.338, 24.977], [9.122, 4.351, 20.344], [2.236, 9.487, 25.399], [0.484, 1.838, 23.389], [3.986, 3.086, 24.972], [9.24, 9.485, 25.402], [9.235, 7.043, 25.355], [0.586, 6.87, 21.196], [9.237, 5.676, 23.88], [7.488, 1.424, 21.107], [0.486, 3.088, 24.975], [5.74, 0.423, 23.871], [2.236, 5.676, 23.879], [5.376, 7.078, 18.641], [0.152, 0.108, 18.975], [1.846, 6.822, 16.22], [7.482, 3.479, 21.001], [3.869, 7.847, 21.372], [3.76, 1.821, 21.169], [3.078, 4.822, 20.078], [5.737, 4.234, 25.4], [7.254, 7.224, 19.585], [9.657, 8.35, 21.205], [7.44, 1.829, 19.053], [4.951, 1.87, 15.137], [9.237, 4.234, 25.402], [6.632, 8.129, 15.772], [2.236, 4.234, 25.402], [8.82, 0.085, 11.372], [-0.413, 6.099, 19.435], [0.476, 10.189, 21.065], [4.565, 5.318, 18.104], [9.666, 1.837, 12.568], [1.215, 2.218, 18.769], [5.627, 0.587, 17.349], [7.478, 5.217, 10.921], [3.424, 1.017, 19.295], [8.679, 0.368, 17.967], [6.193, 3.742, 19.136], [9.538, 5.742, 13.095], [0.932, 8.862, 16.045], [5.681, 8.506, 21.782], [4.637, 3.562, 20.572], [-0.106, 7.936, 17.679], [9.926, 5.526, 16.744], [1.911, 4.338, 18.335], [7.629, 10.002, 20.126], [9.877, 10.291, 15.566], [0.953, 5.265, 14.719], [8.164, 7.385, 14.7], [4.671, 6.256, 20.493], [6.759, 6.384, 16.997], [8.558, 3.673, 16.597], [9.876, 3.655, 14.726], [4.96, 4.894, 15.827], [4.078, 8.869, 12.915], [2.537, 10.022, 16.864], [8.307, 3.782, 13.24], [5.254, 0.555, 13.504], [8.605, 0.352, 13.972], [3.122, 9.712, 11.007]]}, "run_times": ["melt and quench of 2 cells with the learned potential PET-MAD, 64 runs (177 atoms): 2,506 to 5,642 s each on 4 vCPUs (AMD EPYC, Intel Xeon).", "r²SCAN relaxation in VASP, 128 runs (177 atoms): 2,319 to 20,330 s each on 16 vCPUs (AMD EPYC, Intel Xeon).", "HSE06 single point in VASP, 4 runs (177 atoms): 1,984 to 5,320 s each on 16 vCPUs (AMD EPYC)."]}